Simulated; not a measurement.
{"material": "amorphous H₄₀C₃₅Si₂₅ at 1.573 g/cm³", "family": "covalent amorphous films", "design": {"base": "C", "second": "H", "second_percent": 40, "third": "Si", "third_percent": 25, "fourth": null, "fourth_percent": 0, "packing": 70}, "nominal_atomic_percent": {"C": 35.0, "H": 40.0, "Si": 25.0}, "method": "One cell of this glass, which learned potentials quenched from the melt and DFT then relaxed. One cell's values scatter about the glass's. Springs hindered gas molecules from forming while it was hot, and where there is Si they also hinder any O from bonding to C or H. The density is an input. So fast a quench leaves far more dangling bonds than a real film has, and the composition may really crystallise or unmix. VASP then calculated the cells in r²SCAN+rVV10 at one k-point, without spin. A cell counts as relaxed if no force is over 0.15 eV/Å. A learned potential proposes how the ions follow a strain or a field, and directions in which it slides are pinned. That can leave one cell's modulus a fifth too high. The moduli are Voigt's averages, an upper bound. Neighbours are counted within 0.4 Å of the sum of their covalent radii but not across four-membered rings, and their means are over the atoms other than hydrogen. The mean bond length averages each kind of bond's median, and leaves out bonds to hydrogen. The formation energy is from the elements' crystals and molecules, whose runs had their own cutoff and k-meshes, with no correction. The electrons' responses are plain r²SCAN's. The spectrum is of independent electrons on a finer mesh, with the empty bands raised by HSE06's shift. The index is at 633 nm, from ε∞ in a finite field, with that spectrum's dispersion. A defect's absorption can pull a cell's index below √ε∞.", "check_against_measurements": {"summary": "Against measurements on deposited films, at their measured densities, this method's mean error, and its root-mean-square error in a change, were: Young's modulus 15% high and 31% (9 cases, and 4 with no value); index 31% high and 76% (10 cases, and 7 with no value); dielectric constant κ 4% low and 23% (13 cases, and 1 with no value). Over amorphous materials of all sorts, they were 1% high and 2% for 50 bond lengths, and 1% high and 13% for 53 coordination numbers. The index did no better than predicting no change. No formation energy or thermal conductivity was compared.", "properties": {"Young's modulus": {"bar": "missed, with an error in a change of 31%, against a bar of 22% and 143% for predicting no change", "least_change_taken_as_resolved": "37%"}, "dielectric constant κ": {"bar": "missed, with an error in a change of 23%, against a bar of 15% and 40% for predicting no change", "least_change_taken_as_resolved": "27%"}, "mean bond length": {"bar": "missed, with an error in a change of 2.7% among films, against a bar of 2% and 22% for predicting no change", "least_change_taken_as_resolved": "4%"}, "mean coordination number": {"bar": "missed, with an error in a change of 13% (15% among films), against a bar of 10% and 69% for predicting no change", "least_change_taken_as_resolved": "17%"}}, "failed": {"refractive index": "an error in a change of 76%, against a bar of 3.5% and 18% for predicting no change"}}, "atoms_in_the_cell": {"C": 49, "H": 56, "Si": 35}, "density_g_per_cm3": 1.573, "youngs_modulus_gpa": 61.088, "mean_coordination": 3.929, "mean_bond_length_angstrom": 1.89, "formation_energy_ev_per_atom": 0.023, "pressure_gpa": -4.079, "bulk_modulus_gpa": 25.629, "shear_modulus_gpa": 27.698, "hse06_gap_between_levels_at_gamma_ev": 1.02, "failures": ["It gave no response to a field. Its ε∞ was very uneven or far too large, as a level in the gap can make it, and is left out."], "structure_from_the_learned_potential": {"cubic_cell_side_angstrom": 11.978, "positions_angstrom": {"C": [[2.555, 7.169, 7.471], [6.737, 11.721, 6.149], [2.442, 7.074, 5.938], [5.225, 2.003, 5.951], [9.29, 5.449, 1.08], [11.084, 3.703, 9.423], [3.481, 4.804, 2.728], [11.491, 6.528, 8.604], [6.553, 7.695, 6.58], [10.147, 0.723, 10.11], [6.957, 4.483, 10.522], [10.133, 11.912, 11.458], [8.052, 2.386, 5.252], [2.768, 0.62, 2.574], [11.202, 3.635, 7.91], [4.902, 5.919, 8.472], [9.754, 9.103, 8.18], [6.164, 1.043, 3.169], [2.373, 7.515, 0.328], [10.323, 7.976, 4.647], [5.167, 3.273, 0.772], [1.006, 3.07, 2.86], [1.459, 7.992, 5.168], [7.954, 1.772, 11.694], [10.913, 2.582, 0.278], [8.018, 5.092, 7.319], [11.807, 5.342, 11.859], [4.103, 11.618, 7.637], [7.882, 2.195, 8.331], [4.35, 5.862, 11.634], [6.038, 4.952, 5.351], [4.127, 8.649, 9.842], [1.906, 5.832, 9.799], [2.263, 1.49, 5.416], [3.982, 3.443, 3.453], [1.086, 9.024, 9.547], [5.34, 8.677, 6.844], [2.82, 11.152, 11.033], [8.963, 5.159, 4.206], [11.925, 5.983, 2.872], [9.187, 6.128, 7.067], [2.833, 10.814, 7.984], [9.709, 3.982, 9.981], [7.329, 3.353, 2.271], [9.3, 0.962, 2.522], [7.205, 7.58, 5.152], [1.132, 4.639, 0.476], [6.386, 6.023, 2.334], [11.727, 5.467, 5.545]], "H": [[8.74, 6.121, 0.405], [10.417, 0.129, 9.235], [5.013, 8.505, 0.427], [8.934, 7.009, 9.692], [2.05, 11.918, 10.937], [3.169, 0.843, 1.587], [4.418, 3.745, 9.916], [3.612, 5.641, 3.424], [3.431, 11.882, 3.05], [7.308, 8.564, 4.678], [9.464, 11.049, 11.411], [2.511, 7.49, 1.415], [9.171, 11.865, 2.685], [6.163, 0.259, 2.404], [10.48, 9.386, 7.418], [1.529, 8.164, 0.118], [4.431, 0.139, 8.566], [8.871, 2.087, 7.847], [1.964, 11.487, 8.028], [3.206, 2.116, 7.873], [10.007, 8.377, 3.678], [10.243, 1.247, 3.0], [1.528, 2.141, 5.9], [10.016, 9.621, 9.105], [6.517, 7.003, 1.852], [1.054, 8.781, 5.808], [1.968, 8.505, 4.349], [6.432, 10.477, 8.557], [1.532, 1.765, 0.467], [1.751, 0.53, 5.283], [0.427, 9.635, 8.923], [0.234, 3.346, 7.602], [7.334, 7.976, 7.296], [10.53, 2.905, 7.445], [3.427, 7.208, 5.5], [10.798, 7.808, 1.038], [1.806, 0.125, 2.42], [9.112, 2.205, 5.488], [2.692, 10.673, 0.026], [3.788, 11.659, 11.046], [7.456, 5.403, 10.861], [0.778, 1.594, 10.271], [11.133, 11.545, 11.714], [10.42, 8.835, 5.316], [4.73, 7.15, 4.188], [4.692, 8.682, 5.96], [2.594, 10.114, 7.178], [8.773, 9.462, 7.867], [5.058, 9.231, 9.915], [4.31, 2.97, 0.165], [0.579, 8.939, 10.509], [7.666, 11.245, 5.822], [4.411, 11.554, 4.749], [3.538, 4.156, 5.967], [2.171, 6.042, 5.694], [2.603, 4.282, 7.631]], "Si": [[8.045, 5.02, 2.468], [6.03, 6.43, 4.165], [10.182, 4.265, 11.834], [10.98, 5.377, 7.154], [3.007, 5.522, 8.303], [6.235, 5.844, 7.072], [8.516, 1.637, 10.019], [0.083, 5.322, 9.971], [2.457, 2.176, 3.602], [7.832, 4.252, 5.497], [7.854, 1.91, 3.308], [10.994, 6.346, 1.278], [4.068, 7.75, 11.533], [1.197, 7.323, 8.762], [11.377, 2.136, 10.457], [4.695, 3.665, 5.195], [0.654, 2.809, 1.053], [8.108, 4.048, 9.001], [2.733, 9.908, 9.643], [5.58, 0.493, 4.832], [11.955, 6.984, 4.539], [8.988, 6.8, 5.272], [2.406, 5.761, 11.57], [10.952, 4.837, 4.085], [6.935, 3.175, 0.182], [9.77, 7.25, 8.481], [6.963, 1.607, 6.647], [9.504, 1.308, 0.651], [5.49, 2.712, 2.492], [5.194, 5.006, 10.151], [5.682, 10.579, 7.267], [3.669, 1.303, 6.715], [1.469, 4.775, 2.365], [4.853, 5.116, 1.338], [4.266, 7.743, 8.193]]}}, "structure_relaxed_by_dft": {"cubic_cell_side_angstrom": 11.978, "positions_angstrom": {"C": [[2.557, 7.119, 7.438], [6.746, 11.701, 6.117], [2.487, 7.077, 5.893], [5.226, 1.988, 5.918], [9.302, 5.497, 1.1], [10.962, 3.784, 9.366], [3.473, 4.824, 2.728], [11.505, 6.537, 8.569], [6.566, 7.683, 6.601], [10.137, 0.69, 10.083], [6.934, 4.47, 10.525], [10.183, 11.921, 11.472], [8.048, 2.393, 5.208], [2.836, 0.617, 2.479], [11.128, 3.624, 7.877], [4.897, 5.906, 8.471], [9.575, 9.042, 8.574], [6.181, 1.046, 3.134], [2.384, 7.541, 0.34], [10.351, 7.974, 4.727], [5.159, 3.275, 0.759], [1.035, 3.045, 2.819], [1.48, 7.991, 5.156], [8.006, 1.834, 11.61], [10.901, 2.622, 0.271], [8.004, 5.043, 7.332], [11.809, 5.379, 11.852], [4.105, 11.599, 7.598], [7.859, 2.144, 8.328], [4.357, 5.883, 11.639], [6.03, 4.96, 5.348], [4.122, 8.644, 9.836], [1.915, 5.845, 9.79], [2.289, 1.431, 5.347], [3.989, 3.448, 3.444], [1.089, 9.022, 9.518], [5.341, 8.661, 6.85], [2.812, 11.186, 10.978], [8.966, 5.165, 4.205], [11.93, 5.975, 2.873], [9.183, 6.093, 7.095], [2.832, 10.788, 7.94], [9.715, 4.069, 9.967], [7.344, 3.365, 2.203], [9.318, 0.986, 2.494], [7.212, 7.579, 5.16], [1.141, 4.652, 0.456], [6.379, 6.029, 2.337], [11.752, 5.437, 5.53]], "H": [[8.74, 6.166, 0.424], [10.498, 0.094, 9.238], [5.045, 8.535, 0.403], [9.011, 6.662, 9.752], [2.022, 11.937, 10.872], [3.241, 0.876, 1.497], [4.387, 3.748, 9.93], [3.6, 5.657, 3.437], [3.502, 11.866, 2.94], [7.321, 8.575, 4.704], [9.562, 11.018, 11.452], [2.564, 7.484, 1.426], [9.226, 11.883, 2.667], [6.159, 0.269, 2.359], [9.992, 9.519, 7.683], [1.547, 8.216, 0.17], [4.431, 0.122, 8.533], [8.857, 2.056, 7.85], [1.949, 11.453, 7.964], [3.178, 2.088, 7.825], [10.04, 8.475, 3.8], [10.264, 1.303, 2.961], [1.514, 2.049, 5.825], [10.113, 9.431, 9.445], [6.508, 7.019, 1.864], [1.069, 8.758, 5.827], [1.963, 8.539, 4.337], [6.448, 10.492, 8.542], [1.472, 1.736, 0.372], [1.816, 0.45, 5.179], [0.436, 9.629, 8.873], [0.143, 3.238, 7.619], [7.353, 7.987, 7.308], [10.387, 2.975, 7.397], [3.48, 7.269, 5.487], [10.83, 7.87, 1.066], [1.876, 0.117, 2.299], [9.12, 2.24, 5.433], [2.702, 10.726, 11.965], [3.771, 11.719, 10.974], [7.435, 5.412, 10.811], [0.723, 1.807, 10.139], [11.208, 11.618, 11.729], [10.488, 8.77, 5.473], [4.725, 7.172, 4.18], [4.702, 8.652, 5.955], [2.611, 10.071, 7.137], [8.529, 9.348, 8.667], [5.054, 9.233, 9.889], [4.278, 3.013, 0.162], [0.569, 8.927, 10.478], [7.68, 11.224, 5.795], [4.405, 11.545, 4.688], [3.544, 4.154, 6.008], [2.261, 6.041, 5.607], [2.642, 4.18, 7.722]], "Si": [[8.034, 5.042, 2.466], [6.02, 6.442, 4.166], [10.211, 4.319, 11.884], [10.996, 5.376, 7.131], [3.018, 5.485, 8.29], [6.224, 5.831, 7.072], [8.4, 1.385, 9.952], [0.115, 5.411, 9.976], [2.492, 2.143, 3.546], [7.816, 4.25, 5.482], [7.862, 1.919, 3.268], [11.014, 6.4, 1.283], [4.08, 7.773, 11.533], [1.212, 7.335, 8.718], [11.298, 2.182, 10.458], [4.68, 3.67, 5.191], [0.687, 2.829, 1.016], [8.025, 4.003, 8.995], [2.736, 9.913, 9.616], [5.583, 0.474, 4.787], [0.001, 6.976, 4.538], [8.983, 6.8, 5.288], [2.416, 5.786, 11.583], [10.915, 4.852, 4.077], [6.919, 3.213, 0.169], [9.752, 7.176, 8.544], [6.961, 1.579, 6.588], [9.531, 1.325, 0.634], [5.486, 2.714, 2.477], [5.173, 5.01, 10.158], [5.688, 10.567, 7.247], [3.666, 1.271, 6.675], [1.466, 4.779, 2.377], [4.853, 5.134, 1.351], [4.262, 7.727, 8.195]]}}, "run_times": ["melt and quenches on learned NEPs in LAMMPS, and an anneal on PET-MAD-S 1.6, 6 runs (140 atoms): 8,193 to 10,286 s each on 4 vCPUs (AMD EPYC).", "r²SCAN+rVV10 relaxation in VASP, 4 runs (140 atoms): 886 to 3,411 s each on 16 vCPUs (AMD EPYC).", "r²SCAN response to a field in VASP, 2 runs (140 atoms): 1,684 to 2,050 s each on 16 vCPUs (AMD EPYC).", "r²SCAN response to a field in VASP (again, by damped steps, as the Born charges had missed their sum rule), 2 runs (140 atoms): 3,123 to 6,695 s each on 16 vCPUs (AMD EPYC).", "r²SCAN+rVV10 force constants in VASP, 2 runs (140 atoms): 896 to 1,249 s each on 16 vCPUs (AMD EPYC).", "r²SCAN+rVV10 elastic constants in VASP, 4 runs (140 atoms): 1,181 to 3,726 s each on 16 vCPUs (AMD EPYC, Intel Xeon).", "HSE06 levels in VASP, 2 runs (140 atoms): 107 to 134 s each on 16 vCPUs (AMD EPYC, Intel Xeon).", "r²SCAN optical spectrum in VASP, 2 runs (140 atoms): 611 to 669 s each on 16 vCPUs (AMD EPYC)."]}